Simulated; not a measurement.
{"series": "Guests making the same hops into vacancies of amorphous W₅₀Si₂₀N₃₀, in which only the guest changes", "guest": "P", "host": "amorphous W₅₀Si₂₀N₃₀", "what": "One P atom on a site of W, hopping into a vacancy of that site's element beside it. A real glass needn't diffuse by vacancies, which can close up, above all when it's warm.", "method": "Plane-wave PAW DFT in our DFT code, in neutral cells at the host's own lattice, with a Gaussian smearing of 0.1 eV and no vibrational terms. r²SCAN relaxed the atoms to about 0.025 eV/Å, and ran climbing-image elastic bands to 0.06, at the one k-point (¼, ¼, ¼) and without the program's default test that a top has only one unstable direction. Its energies are single points with a search for lower electronic states, on a shifted 2×2×2 mesh, with a smooth cutoff centred on 510 eV, and are extrapolated to no smearing. PBEsol and RPBE have the same structures, scaled to the host's volume in that functional, with no relaxation or search of their own, so a very low barrier can come out negative. They start from r²SCAN's state, or for a foreign guest from V to Ni afresh, with a moment on it.", "search": "The learned potential PET-MAD-S 1.6 tried 24 random vacancies, each with up to three of its nearest like atoms. 24 stayed open at both ends of a hop with a barrier, and each took its easiest such hop. r²SCAN ran 12 of them for the host's own atom, and these are among those that it confirmed. So they aren't a fair sample of all its sites, and probably favour that atom over a guest. A guest starts from that atom's band. The potential also relaxed three bowed paths for it, and r²SCAN ran the lowest that went another way, if that was about as low. Other neighbours' hops, and the vacancy's way back round the guest, weren't tried.", "definitions": "The substitution energy is that of exchanging a host atom for the guest, with both elements as reservoirs. It and the binding count from any lower state to which the host relaxed once its atom was put back (host_settled_by_eV). A vacancy's formation energy is against its own element too. The binding is positive where the guest makes the vacancy cheaper to form. The barrier is the path's top over its start. The activation over the host's own atom is the guest's barrier, less that atom's on the same hop and less the binding. An element's reference is its crystal, relaxed in each functional: black P, which swells by over 30% in RPBE; body-centred cubic W. A rate is (kT/h) exp(−barrier/kT), with that prefactor assumed, for a guest that is already at the start. It ignores the hop back, and so is no rate of diffusion. Neighbours lie within 0.45 Å of the sum of the two covalent radii. Charges and volumes are Bader's, and are null where the program warned of unstable basins at or beside the guest, and for Be, whose charges proved erratic. Moments are Hirshfeld's, and in a host that is otherwise no magnet a small one on the cell alone may be an artefact. atoms_near lists those within 3.6 Å of the guest, by their x, y and z from it in Å. band is at the one k-point, and gives each image's distance of the guest from its start in Å, and its energy in eV. Of the other bands, an unfinished one was usually stopped as too high, so its top is no saddle, and one to no well ends under 0.05 eV below its top. band's_warnings are the program's own codes. estimated_change_at_a_relaxed_volume_eV comes from the pressures and the bulk modulus, and isn't included in any value.", "lab_check": "This sort of host hasn't been checked. In metallic glasses, changes between guests in the main method's mean activation over the host's own atom missed those in measured activation energies of diffusion by 105% of their size.", "known_errors": "Sites differ, and one guest's barriers in one host scatter by a median 60% of their mean. A missed path leaves a barrier too high. Twice as many bowed paths from another seed moved 48 barriers by a mean of 0.000 eV (0.0% of their mean size). Going from the one k-point to the mesh moved 1309 barriers of voids and vacancies by a mean of 0.05 eV (5% of their mean size), and a 3×3×3 mesh then moved 16 voids' barriers by a mean of 0.02 eV (1% of their mean size). VASP's r²SCAN, on the same structures, differed from 23 barriers by a mean of 0.005 eV (0.5% of their mean size). The test of a top's order left 13 voids' barriers unchanged, 12 of them in metallic glasses. Three more, in trial cells of nitrides, gave no comparison, as the repeat found a lower start. No larger cell was tried.", "note": "These cells have only 0.4 to 0.9 N beside each Si, against 2.2 to 3.2 in our W–Si–N glasses with more N. So fast a quench may leave too few Si–N bonds, and the effect on these values is untested.", "the_host": {"cells": "3 periodic cells with no surface, chosen from four or five for a low energy and no strong Bragg peak, though so small a cell can be partly ordered or demixed. Learned potentials quenched them from the melt (NEP89, under 1 GPa, at about 8 and 30 K/ps; PET-MAD-S 1.6 at about 200 K/ps), with springs to keep hot anions from pairing. The learned PET-MAD-S 1.6 annealed each briefly and kept whichever of 340 or more local disturbances, swaps of unlike atoms among them, lowered it, and r²SCAN relaxed it to about zero stress. Such a glass can still settle further, and a deposited film can be more porous, less pure or crystalline.", "atoms_in_a_cell": {"N": 33, "Si": 22, "W": 55}, "in_r²SCAN_without_spin": {"density_g_cm3": 13.04, "one_cell's_rough_bulk_modulus_GPa": 250, "states_at_the_Fermi_level_per_eV_and_atom": 0.35, "mean_Bader_charges_e": {"N": -1.6, "Si": 0.22, "W": 0.87}}}, "over_the_hops": {"on_W_sites": {"substitution_energy_eV": {"count": 4, "mean": {"r²SCAN": 1.25, "PBEsol": 1.13, "RPBE": 1.18}, "r²SCAN's_range": [0.77, 1.68], "r²SCAN's_standard_error": 0.24, "methods'_agreement_beyond_0.05_eV": {"on_each_member's_sign": {"agree": 4, "disagree": 0}, "on_each_pair's_order": {"agree": 4, "disagree": 1, "too_close_to_tell": 1}}}, "activation_over_the_host's_own_atom_eV": {"count": 2, "mean": {"r²SCAN": -0.8, "PBEsol": -0.72, "RPBE": -0.78}, "r²SCAN's_range": [-1.05, -0.55], "r²SCAN's_standard_error": 0.25, "methods'_agreement_beyond_0.05_eV": {"on_each_member's_sign": {"agree": 2, "disagree": 0}, "on_each_pair's_order": {"agree": 1, "disagree": 0}}}}}, "hops": [{"hop": 1, "cell": 1, "between_sites_of": "W", "no_binding": "The guest's places with and without the vacancy are 2.4 Å apart, so the difference between two sites would count as binding.", "doubts": ["At the start, the guest lies over 1 Å from its place in the hop of the host's own atom."], "substitution_energy_eV": {"r²SCAN": 0.77, "PBEsol": 0.66, "RPBE": 0.64}, "barrier_of_the_host's_own_atom_eV": {"r²SCAN": 0.62, "PBEsol": 0.72, "RPBE": 0.6}, "vacancy's_formation_energy_with_no_guest_eV": {"r²SCAN": 0.87, "PBEsol": 1.11, "RPBE": 0.58}, "in_r²SCAN": {"with_no_vacancy": {"distance_from_the_site_Å": 0.7, "neighbours": {"N": {"count": 1, "shortest_Å": 1.72, "mean_Å": 1.72}, "Si": {"count": 1, "shortest_Å": 2.34, "mean_Å": 2.34}, "W": {"count": 4, "shortest_Å": 2.33, "mean_Å": 2.62}}, "charge_e": 0.07, "volume_Å³": 14.2, "moment_μB": 0.0}, "at_the_start": {"neighbours": {"N": {"count": 1, "shortest_Å": 1.73, "mean_Å": 1.73}, "W": {"count": 5, "shortest_Å": 2.48, "mean_Å": 2.74}}, "charge_e": 0.35, "volume_Å³": 16.7, "moment_μB": 0.0}, "at_the_top": {"neighbours": {"N": {"count": 1, "shortest_Å": 1.73, "mean_Å": 1.73}, "W": {"count": 5, "shortest_Å": 2.46, "mean_Å": 2.93}}, "charge_e": 0.43, "volume_Å³": 18.2, "moment_μB": 0.0}, "moving_most_across_the_top": "the guest", "at_the_end": {"neighbours": {"N": {"count": 1, "shortest_Å": 1.71, "mean_Å": 1.71}, "W": {"count": 4, "shortest_Å": 2.5, "mean_Å": 2.78}}, "charge_e": 0.29, "volume_Å³": 18.9, "moment_μB": 0.0}, "jump_Å": 1.64, "neighbours_left_behind": 5, "other_atoms_that_moved_over_1_Å": [], "band": [[0.0, 0.0], [0.0, -0.02], [0.7, 0.31], [1.3, 0.11], [1.4, 0.14], [1.4, 0.27], [1.7, -0.06], [1.6, -0.2]], "band's_warnings": ["neb_end_point"], "other_bands'_tops_eV": ["0.31"], "moved_with_spin": false, "rise_in_the_cell's_pressure_from_start_to_top_GPa": 0.0, "estimated_change_at_a_relaxed_volume_eV": {"barrier": 0.0}}, "notes_on_the_results": {"doubts": ["At the end, a host atom lies over 1 Å from its place in the hop of the host's own atom."]}}, {"hop": 2, "cell": 2, "between_sites_of": "W", "doubts": ["Some of these results are doubtful; see the notes after them."], "substitution_energy_eV": {"r²SCAN": 0.89, "PBEsol": 0.55, "RPBE": 0.78}, "activation_over_the_host's_own_atom_eV": {"r²SCAN": -0.55, "PBEsol": -0.21, "RPBE": -0.49}, "barrier_of_the_host's_own_atom_eV": {"r²SCAN": 2.16, "PBEsol": 1.92, "RPBE": 2.09}, "vacancy's_formation_energy_with_no_guest_eV": {"r²SCAN": 1.07, "PBEsol": 1.34, "RPBE": 0.92}, "in_r²SCAN": {"with_no_vacancy": {"distance_from_the_site_Å": 0.3, "neighbours": {"N": {"count": 1, "shortest_Å": 1.8, "mean_Å": 1.8}, "Si": {"count": 2, "shortest_Å": 2.57, "mean_Å": 2.6}, "W": {"count": 4, "shortest_Å": 2.39, "mean_Å": 2.66}}, "charge_e": -0.07, "volume_Å³": 13.7, "moment_μB": 0.0}, "at_the_start": {"neighbours": {"N": {"count": 1}, "W": {"count": 4, "shortest_Å": 2.44, "mean_Å": 2.67}}, "charge_e": 0.07, "volume_Å³": 14.2, "moment_μB": 0.0}, "at_the_top": {"neighbours": {"N": {"count": 1, "shortest_Å": 1.77, "mean_Å": 1.77}, "Si": {"count": 2, "shortest_Å": 2.16, "mean_Å": 2.21}, "W": {"count": 3, "shortest_Å": 2.84, "mean_Å": 2.94}}, "charge_e": -0.4, "volume_Å³": 16.6, "moment_μB": 0.0, "atoms_near": "N 1.63 0.52 0.46; Si -1.46 0.17 1.58; Si -0.65 -1.57 -1.49; Si 2.58 0.24 -0.98; W -2.17 1.78 -0.41; W 1.22 2.55 0.81; W -2.84 -1.12 -0.02; N -1.80 1.04 -2.26; N 2.42 -1.56 -1.07; W 0.88 -1.59 2.60; Si -1.09 -2.78 1.20; W 1.19 -3.04 -0.46; Si -1.14 2.56 1.74; W 1.39 -1.26 -2.94"}, "moving_most_across_the_top": "the guest", "at_the_end": {"neighbours": {"W": {"count": 5, "shortest_Å": 2.38, "mean_Å": 2.42}}, "charge_e": -0.87, "volume_Å³": 16.4, "moment_μB": 0.0}, "jump_Å": 3.79, "neighbours_left_behind": 5, "other_atoms_that_moved_over_1_Å": ["Si 2.4"], "band": [[0.0, 0.0], [0.6, 0.18], [1.0, 1.82], [1.7, 1.77], [1.9, 0.78], [1.9, 0.44], [3.1, 0.13], [3.6, -0.5], [3.8, -1.05]], "other_bands'_tops_eV": ["1.89"], "moved_with_spin": false, "rise_in_the_cell's_pressure_from_start_to_top_GPa": 0.38, "estimated_change_at_a_relaxed_volume_eV": {"barrier": 0.01}}, "notes_on_the_results": {"doubts": ["At the end, the guest lies over 1 Å from its place in the hop of the host's own atom."]}}, {"hop": 3, "cell": 2, "between_sites_of": "W", "substitution_energy_eV": {"r²SCAN": 1.68, "PBEsol": 1.84, "RPBE": 1.78}, "activation_over_the_host's_own_atom_eV": {"r²SCAN": -1.05, "PBEsol": -1.22, "RPBE": -1.06}, "barrier_of_the_host's_own_atom_eV": {"r²SCAN": 0.49, "PBEsol": 0.6, "RPBE": 0.44}, "in_r²SCAN": {"with_no_vacancy": {"distance_from_the_site_Å": 0.6, "neighbours": {"N": {"count": 3, "shortest_Å": 1.66, "mean_Å": 1.66}, "W": {"count": 4, "shortest_Å": 2.43, "mean_Å": 2.6}}, "charge_e": 2.29, "volume_Å³": 6.7, "moment_μB": 0.0}, "at_the_start": {"neighbours": {"N": {"count": 3, "shortest_Å": 1.61, "mean_Å": 1.68}, "W": {"count": 3, "shortest_Å": 2.39, "mean_Å": 2.63}}, "charge_e": 2.29, "volume_Å³": 7.9, "moment_μB": 0.0, "atoms_near": "N 1.49 -0.49 -0.37; N -0.79 -1.32 -0.71; N -0.80 1.47 -0.41; W -1.17 1.17 1.72; W -1.48 -1.89 1.27; W 0.91 -2.58 -0.47; N 0.17 0.63 -3.00; W -1.02 -1.05 -2.96; W 0.05 3.34 0.08; N 0.82 -2.12 -2.49; Si 1.16 2.42 2.11; W -2.87 1.81 -0.49; Si -3.51 -0.41 0.06; W 3.47 -0.47 -0.74"}, "at_the_top": {"neighbours": {"N": {"count": 3, "shortest_Å": 1.61, "mean_Å": 1.82}, "W": {"count": 3, "shortest_Å": 2.39, "mean_Å": 2.57}}, "charge_e": 1.72, "volume_Å³": 10.2, "moment_μB": 0.0, "atoms_near": "N 1.46 -0.47 -0.49; N -0.89 -1.20 -0.80; N -1.10 1.80 -0.50; W -1.29 1.27 1.56; W 0.78 -2.49 -0.56; W -1.58 -1.80 1.17; N 0.03 0.73 -3.09; N 0.67 -2.02 -2.59; Si 1.04 2.54 1.99; W -1.15 -0.94 -3.04; W -0.08 3.50 -0.02; W 0.53 -0.55 3.47"}, "moving_most_across_the_top": "N, 2.2 Å from the guest", "at_the_end": {"neighbours": {"N": {"count": 1, "shortest_Å": 1.66, "mean_Å": 1.66}, "W": {"count": 4, "shortest_Å": 2.39, "mean_Å": 2.48}}, "charge_e": 0.28, "volume_Å³": 14.5, "moment_μB": 0.0}, "jump_Å": 1.24, "neighbours_left_behind": 2, "other_atoms_that_moved_over_1_Å": [], "band": [[0.0, 0.0], [0.1, 0.02], [0.2, 0.26], [0.5, -0.05], [0.9, -0.61], [1.2, -1.56], [1.3, -1.85], [1.2, -1.88]], "other_bands'_tops_eV": ["0.35"], "moved_with_spin": false, "rise_in_the_cell's_pressure_from_start_to_top_GPa": 0.3, "estimated_change_at_a_relaxed_volume_eV": {"barrier": 0.01}}}, {"hop": 4, "cell": 3, "between_sites_of": "W", "no_barrier": "The guest hardly rests at its start, as its path rises by under 0.05 eV, on the band or in the single points.", "no_binding": "The pair falls from its start with hardly any barrier, so that is no resting place.", "substitution_energy_eV": {"r²SCAN": 1.66, "PBEsol": 1.48, "RPBE": 1.53}, "barrier_of_the_host's_own_atom_eV": {"r²SCAN": 1.58, "PBEsol": 1.82, "RPBE": 1.44}, "vacancy's_formation_energy_with_no_guest_eV": {"PBEsol": 1.72, "RPBE": 1.43}, "in_r²SCAN": {"with_no_vacancy": {"distance_from_the_site_Å": 0.4, "neighbours": {"N": {"count": 1, "shortest_Å": 1.79, "mean_Å": 1.79}, "Si": {"count": 2, "shortest_Å": 2.37, "mean_Å": 2.45}, "W": {"count": 3, "shortest_Å": 2.52, "mean_Å": 2.61}}, "charge_e": -0.04, "volume_Å³": 14.2, "moment_μB": 0.0}, "at_the_start": {"neighbours": {"N": {"count": 1, "shortest_Å": 1.73, "mean_Å": 1.73}, "Si": {"count": 1, "shortest_Å": 2.45, "mean_Å": 2.45}, "W": {"count": 4, "shortest_Å": 2.56, "mean_Å": 2.76}}, "charge_e": 0.14, "volume_Å³": 15.3, "moment_μB": 0.0}}}], "run_times": ["r²SCAN relaxations and elastic bands in our DFT code, for a hop into a vacancy, 4 runs (109 atoms): 31 to 70 s each on one H200.", "searches for lower electronic states, and single points in r²SCAN, PBEsol and RPBE, in our DFT code, 4 runs (109 atoms): 2,200 to 2,543 s each on 16 vCPUs (AMD EPYC).", "a search for paths on the learned potential PET-MAD-S 1.6, 4 runs (109 atoms): 449 to 690 s each on 4 vCPUs (AMD EPYC).", "r²SCAN relaxations and elastic bands in our DFT code, for a hop into a vacancy, 4 runs (109 atoms): 43 to 176 s each on one H100.", "searches for lower electronic states, and single points in r²SCAN, PBEsol and RPBE, in our DFT code, 8 runs (109 to 110 atoms): 29 to 103 s each on one H100.", "r²SCAN relaxations in our DFT code, of a guest on the host's site, 4 runs (110 atoms): 147 to 225 s each on 8 vCPUs (AMD EPYC 9755).", "r²SCAN relaxation of an element's crystal in our DFT code, 2 runs (1 to 4 atoms): 9 to 27 s each on 8 vCPUs (AMD EPYC).", "PBEsol relaxation of an element's crystal in our DFT code, 2 runs (1 to 4 atoms): 7 to 21 s each on 8 vCPUs (AMD EPYC).", "RPBE relaxation of an element's crystal in our DFT code, 2 runs (1 to 4 atoms): 8 to 36 s each on 8 vCPUs (AMD EPYC).", "searches for lower electronic states, and single points in r²SCAN, PBEsol and RPBE, in our DFT code, 3 runs (110 atoms): 29 to 40 s each on one H200."]}